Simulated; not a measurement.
{"property": "binding of a point defect to a dislocation", "host": "GaP", "host_structure": "zinc-blende", "dislocation": "90° Shockley partial", "burgers_vector": "1/6⟨112⟩, 2.23 Å long", "line": "⟨110⟩", "glide_plane": "{111}", "core": "Ga core", "form": "glide set, with the double-period reconstruction", "defect": "Sn in place of Ga", "series": ["Substitutes for Ga, and its vacancy, at the 90° Shockley partial (Ga core; double period) in GaP, by defect", "Sn in place of Ga at the dislocations of GaP, by dislocation"], "definition": "The defect's energy in the perfect crystal less that at its best place found at the core, each over the same cell without it, so that a positive value means attraction. The defect is defined by the atoms added and removed, and may take any shape. The main value has the Fermi level at the middle of each method's own gap, and on each side the charge that HSE06 makes stable there, among those found. The cores' own bands keep their filling.", "cell": "A periodic cell of 576 atoms, 15.4 Å long along the line, has two straight dislocations of opposite sign, joined by a ribbon of intrinsic stacking fault. Each lies 19 Å from the nearest other, and the cell was strained to cancel its mean stress, except along the line. The two cores are chemically unlike, and can carry opposite charges, which shifts each one's electrostatic potential. One dislocation takes the defect.", "method": "Plane-wave PAW DFT in our DFT code, at 0 K, with no vibrations or spin–orbit coupling. Every run has a cutoff of 330 eV (the middle of its fade, and below the program's default for many elements) and Gaussian smearing of 0.01 eV. r²SCAN relaxed the structures, at its own lattice. The values in HSE06 and a dielectric-dependent r²SCAN hybrid (10.7% exact exchange, which is 1/ε∞ in r²SCAN) are single points on those. Each supercell's energy follows our DFT code's search for lower electronic states, magnetic ones included. The reference is a perfect supercell of 576 atoms with the same length along the line. Forces are under 0.02 eV/Å, at the k-point (¼, ¼, ¼). Charged cells have Kumagai and Oba's correction, with r²SCAN's static permittivity (a mean of 11.4), and the two cells are aligned by the potential at the atoms farthest from the cores. A charge counts only where our own test finds its carriers bound to the defect, and not spread through the cell or along a core. A carrier that only a hybrid's own relaxation would trap is missed.", "search": "At the core the learned potential PET-MAD made 64 relaxations, from unlike sites and from random leaps. At each charge of the main search another learned potential relaxed 44 starts. DFT relaxed 22 structures: the lowest of those and some sites picked for their strain or bonding, and at other charges its own lowest and some with a bond opened. The perfect crystal was searched likewise, with 4 in DFT.", "known_errors": "This kind of calculation missed its small check against measurements. In Si, r²SCAN binds neutral O 44% and neutral B 90% more strongly than measured, and neutral Au 53% more weakly, though measurements average over sites. A weaker check of sites, mostly against images of nitride alloys, passed with 9 of 10: in eight cases in GaN, AlN and diamond (four from one experiment) r²SCAN puts the solute on the observed side of the core, as its size alone would, and in GaN it picks the dislocation that gathers more Al, but not the one that gathers more Mg. Binding energies in other hosts, and the charge levels, are unchecked. In 15 repeats, a cell with 1.8 times the atoms changed r²SCAN's binding by 0.025 eV (3%) on average, and by up to 0.08 eV (20%) for a charged dopant in GaAs. In 5, a longer line changed it by 0.016 eV (1%) on average. In 29 random cases, two searches from different seeds, one twice as wide and neither with exchanges of atoms, gave main values within 0.05 eV in 25. For a vacancy and an interstitial in SiC they differed by 0.6 and 0.7 eV (19 and 66%). In 6 cases the energy at some charge differed by over 0.1 eV, so the other charges and the levels are less sure. On 67 bindings in 14 semiconductors, r²SCAN in VASP differed by 0.024 eV (2%) on average, and at most by 0.18 eV (43%), for Cu in InP. That leaves out five in which VASP ended in another spin state, and those in which it gave no value. In 58 tests of r²SCAN, PBEsol and RPBE on small cells, these settings gave forces within 0.5% of those at 600 eV with the default cores.", "doubts": ["A charged defect's binding here includes the electrostatic potential of a charged line, which depends on the distance to the other core, and in a real crystal on its screening."], "charge": {"at_the_core": 1, "in_the_perfect_crystal": 1}, "binding_energy_eV": {"r²SCAN": 0.94, "HSE06": 0.96, "dielectric-dependent r²SCAN hybrid": 0.97}, "agreement": "All find attraction. They span 0.03 eV, or 3% of their mean size.", "by_charge": {"+3": {"r²SCAN at the core": "3 P + 1 Ga at 2.51–2.69 Å, 0.0 μB, but not stable while the clean core is neutral, so the core itself may hold these carriers", "r²SCAN in the perfect crystal": "not calculated"}, "+2": {"r²SCAN at the core": "3 P + 1 Ga at 2.51–2.68 Å, 1.0 μB, but not stable while the clean core is neutral, so the core itself may hold these carriers", "r²SCAN in the perfect crystal": "not calculated"}, "+1": {"r²SCAN at the core": "3 P + 1 Ga at 2.52–2.69 Å, 0.0 μB", "r²SCAN in the perfect crystal": "4 P at 2.50 Å, 0.0 μB", "binding_eV": {"r²SCAN": 0.94, "HSE06": 0.96}}, "0": {"r²SCAN at the core": "changes the other dislocation's bonds, probably by passing carriers to it", "r²SCAN in the perfect crystal": "leaves electrons in a band"}, "−1": {"r²SCAN at the core": "changes the other dislocation's bonds, probably by passing carriers to it", "r²SCAN in the perfect crystal": "leaves electrons in a band"}}, "charge_levels": {"about": "Transitions between the charges that count, in eV above the perfect crystal's valence edge, so with no shallow, hydrogen-like ones. HSE06 has only the charges that r²SCAN makes stable, or nearly so, in or near its gap, at the core or in the crystal. The core's are given only within the window in which the clean core stays neutral, as judged by the clean array's bands and by opening a bond to trap two carriers.", "r²SCAN": {"crystal's_gap": 1.85, "in_the_perfect_crystal": "none found", "window": [0.45, 1.27], "at_the_core": "none found", "binding_eV_with_the_Fermi_level_at_the_window's_ends": [0.94, 0.94]}, "HSE06": {"crystal's_gap": 2.23, "in_the_perfect_crystal": "none found", "window": [0.75, 1.72], "at_the_core": "none found", "binding_eV_with_the_Fermi_level_at_the_window's_ends": [0.96, 0.96]}}, "by_place": {"about": "r²SCAN's binding at each unlike place that it relaxed, with the charge +1 there and in the perfect crystal.", "columns": ["x from the core's middle (Å)", "y", "the clean site's volume (% over the crystal's)", "nearest atoms", "binding (eV)"], "rows": [[-2.8, 0.7, 4.7, "3 P + 1 Ga at 2.52–2.69 Å", 0.94], [2.6, 0.7, 5.8, "3 P + 1 Ga at 2.50–2.69 Å", 0.91], [0.5, 0.7, 2.1, "3 P + 1 Ga at 2.48–2.64 Å", 0.9], [-0.7, 0.7, 1.6, "3 P + 1 Ga at 2.48–2.63 Å", 0.87], [-0.2, -2.5, 7.1, "4 P at 2.51–2.57 Å", 0.43], [2.1, 3.8, -5.1, "4 P at 2.47–2.49 Å", 0.29], [8.8, -8.9, 0.0, "4 P at 2.49–2.50 Å", 0.0, "between the dislocations"]]}, "structures_in_r²SCAN": {"about": "Of the main states. Atoms are given in Å from the guest, with z along the line, and at the core y normal to {111}. The crystal's nearest neighbours are 2.36 Å apart. A Löwdin charge depends on its basis, and suits only a comparison of the two places.", "clean_core": {"period_ang": 7.71, "in_7.71_ang_of_line": {"rings_of_3_4_5_or_7_atoms": {"5": 4, "7": 8}, "atoms_without_their_four_usual_neighbours": {"Ga bonded to 1 Ga and 3 P": 4}}, "shortest_and_longest_bonds_ang": {"Ga–P": [2.31, 2.51], "Ga–Ga": [2.46, 2.46]}, "least_and_greatest_bond_angle_deg": [93, 137]}, "at_the_core": {"ang_from_the_core's_middle": 2.9, "side": "the extra half-plane's (compressed)", "clean_site's_Voronoi_volume_percent_over_the_crystal's": 4.7, "clean_site's_neighbours": {"Ga": 1, "P": 3}, "electron's_potential_energy_at_the_clean_site_over_the_far_atoms'_eV": 0.84, "nearest_atoms": "3 P + 1 Ga at 2.52–2.69 Å", "ang_off_its_site": 0.11, "host_atoms_that_moved_over_0.3_bonds": 0, "Lowdin_charge_e": 0.44, "moment_added_to_the_cell_muB": 0.0, "charge_correction_eV": 0.06, "atoms": ["Sn 0.00 0.00 0.00", "P -0.54 2.45 -0.21", "P -1.38 -0.96 1.87", "P -1.17 -0.92 -2.06", "Ga 2.38 0.05 1.25", "Ga 1.69 3.15 -0.29", "P 3.54 -0.90 -0.52", "Ga -0.22 -0.12 3.73", "Ga -0.80 -3.28 1.75", "Ga -1.59 3.10 1.77", "P 0.53 -3.89 -0.18", "P 2.72 2.33 1.64", "Ga -0.77 -3.27 -2.09", "Ga -3.56 -0.12 1.77", "P 1.98 -0.92 3.36", "Ga -3.45 -0.11 -2.09", "Ga -0.22 -0.13 -4.05", "Ga -1.60 3.09 -2.20", "P 2.74 2.30 -2.22"]}, "in_the_perfect_crystal": {"nearest_atoms": "4 P at 2.50 Å", "ang_off_its_site": 0.0, "host_atoms_that_moved_over_0.3_bonds": 0, "Lowdin_charge_e": 0.58, "moment_added_to_the_cell_muB": 0.0, "charge_correction_eV": 0.07, "atoms": ["Sn 0.00 0.00 0.00", "P 1.18 -0.83 -2.04", "P 1.18 -0.83 2.04", "P -2.35 -0.83 0.00", "P 0.00 2.50 0.00", "Ga -0.02 0.01 -3.91", "Ga -0.02 0.01 3.91", "Ga -3.38 0.01 -1.97", "Ga -3.38 0.01 1.97", "Ga -1.14 3.18 1.97", "Ga -1.14 3.18 -1.97", "Ga 2.28 3.18 0.00", "Ga 3.40 0.01 -1.94", "Ga -2.24 -3.21 0.00", "Ga 1.12 -3.21 -1.94", "Ga 1.12 -3.21 1.94", "Ga 3.40 0.01 1.94"]}}, "run_times": ["r²SCAN relaxation of the host alone in the dipole's cell, with a search for lower electronic states, in our DFT code (576 atoms): 44 s on one H200.", "a search of a defect's sites and shapes, with the learned potential PET-MAD, 2 runs (576 atoms): 151 to 348 s each on 16 vCPUs (AMD EPYC, AMD EPYC 9755).", "r²SCAN relaxation of the defect in the dipole's cell, with a search for lower electronic states, in our DFT code, 22 runs (576 atoms): 44 to 154 s each on one H100.", "relaxations with a learned potential, and not DFT, 8 runs (576 atoms): 4 to 7 s each on one shared H100.", "r²SCAN relaxation of the host after the guest has left, in the dipole's cell, with a search for lower electronic states, in our DFT code (576 atoms): 62 s on one H100.", "HSE06 single point of the defect in the dipole's cell, with a search for lower electronic states, in our DFT code, 3 runs (576 atoms): 86 to 94 s each on one H100.", "HSE06 single point of the host alone in the dipole's cell, with a search for lower electronic states, in our DFT code (576 atoms): 79 s on one H200.", "r²SCAN relaxation of carriers that the clean core traps, in the dipole's cell, with a search for lower electronic states, in our DFT code, 2 runs (576 atoms): 54 to 75 s each on one H200.", "HSE06 single point of carriers that the clean core traps, in the dipole's cell, with a search for lower electronic states, in our DFT code (576 atoms): 81 s on one H200.", "dielectric-dependent r²SCAN hybrid single point of the defect in the dipole's cell, with a search for lower electronic states, in our DFT code (576 atoms): 119 s on one H100.", "dielectric-dependent r²SCAN hybrid single point of the host alone in the dipole's cell, with a search for lower electronic states, in our DFT code (576 atoms): 105 s on one H200.", "r²SCAN relaxation of the host alone in the perfect supercell, with a search for lower electronic states, in our DFT code (576 atoms): 35 s on one H200.", "r²SCAN relaxation of the defect in the perfect supercell, with a search for lower electronic states, in our DFT code, 4 runs (576 atoms): 42 to 102 s each on one H200.", "HSE06 single point of the defect in the perfect supercell, with a search for lower electronic states, in our DFT code (576 atoms): 82 s on one H200.", "HSE06 single point of the host alone in the perfect supercell, with a search for lower electronic states, in our DFT code (576 atoms): 79 s on one H200.", "dielectric-dependent r²SCAN hybrid single point of the defect in the perfect supercell, with a search for lower electronic states, in our DFT code (576 atoms): 114 s on one H200.", "dielectric-dependent r²SCAN hybrid single point of the host alone in the perfect supercell, with a search for lower electronic states, in our DFT code (576 atoms): 112 s on one H200."]}